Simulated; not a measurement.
{"formula": "Na4Y3InSe8", "space_group": "R-3m", "property": "relaxed structure and formation energy", "method": {"name": "r²SCAN+rVV10", "program": "dft"}, "notes": ["A learned potential took the relaxation's first steps, and DFT finished it. No distortion of lower symmetry was looked for, except any that an order of spins or orbitals brings, so the crystal may be unstable against one.", "The hull is built from a list of measured and predicted phases of these elements, in the same method. Most of those were relaxed by a learned potential and then loosely by DFT, which in a few left the potential's cell as it was.", "In our tests the cohesive energies of 22 transition metals missed by 0.4 eV per atom on average, and a compound carries its elements' errors in proportion.", "A label such as Na1 counts that element's sites, in the structure's order.", "The formation energy is relative to bcc Na, hcp Y (ferromagnetic in r²SCAN+rVV10, unlike the real metal; the moments lower that metal by about 40 meV per Y atom), fcc In and trigonal Se.", "Our list of phases has no other structure of this formula, so none was compared."], "caution": "Some of these results are doubtful; see the notes after them.", "structure": {"cell": {"a": 8.16, "c": 20.677}, "sites": [["Na", "3a", 0, 0, 0], ["Na", "9e", 0.5, 0, 0], ["Y", "9d", 0.5, 0, 0.5], ["In", "3b", 0, 0, 0.5], ["Se", "6c", 0, 0, 0.2443], ["Se", "18h", 0.1632, 0.8368, 0.5771]], "relaxed_in": "r²SCAN+rVV10", "before_relaxation": {"source": "a calculated one from the Alexandria database", "space_group": "R-3m", "cell": {"a": 8.241, "c": 21.118}, "sites": [["Na", "3a", 0, 0, 0], ["Na", "9e", 0.5, 0, 0], ["Y", "9d", 0.5, 0, 0.5], ["In", "3b", 0, 0, 0.5], ["Se", "6c", 0, 0, 0.2431], ["Se", "18h", 0.1638, 0.8362, 0.5762]]}}, "values": {"formation_energy_eV_per_atom": -1.731, "energy_above_hull_meV_per_atom": 18, "cohesive_energy_eV_per_atom": 4.34, "band_gap_eV": 0.95, "density_g_per_cm3": 4.62, "volume_Å3_per_atom": 24.84, "magnetic_order": "none", "dimensions_of_bonding": 3, "is_polar": false, "nearest_neighbours_Å": {"In–Se": 2.8, "Y–Se": 2.85, "Na–Se": 2.98}, "neighbours": {"Na1": "6 Se at 3.03 Å [NaSe₆ octahedron, angles 87 to 93°]", "Na2": "6 Se (4 at 2.98 and 2 at 2.99 Å) [NaSe₆ octahedron, angles 84 to 96°]", "Y": "6 Se (2 at 2.85 and 4 at 2.86 Å) [YSe₆ octahedron, angles 87 to 93°]", "In": "6 Se at 2.80 Å [InSe₆ octahedron]", "Se1": "3 Y at 2.85 Å and 3 Na at 2.99 Å", "Se2": "1 In at 2.80 Å, 2 Y at 2.86 Å and 3 Na (2 at 2.98 and 1 at 3.03 Å)"}, "lowest_mixture_of_other_formulas": [{"formula": "NaYSe2", "space_group": "R-3m", "share_of_atoms": 0.75, "formation_energy_eV_per_atom": -1.995, "structure_is_from": "the Materials Project"}, {"formula": "NaInSe2", "space_group": "R-3m", "share_of_atoms": 0.25, "formation_energy_eV_per_atom": -1.013, "structure_is_from": "the Materials Project"}], "energy_above_that_mixture_meV_per_atom": 18}, "notes_on_the_results": {"notes": ["Through its 6 Se, Na1 shares edges with 6 Na and 6 Y, and corners with 6 In. Through its 6 Se, Na2 shares edges with 6 Na, 4 Y and 2 In, and corners with 6 Y. Through its 6 Se, Y shares edges with 6 Na, 4 Y and 2 In, and corners with 6 Na. Through its 6 Se, In shares edges with 6 Na and 6 Y, and corners with 6 Na.", "No moments survive from a start with parallel spins.", "Whether the band gap is direct is left open, since the calculated cell is nearly 4 copies of a smaller one, whose bands it folds together.", "At its size, the gap in r²SCAN+rVV10 is typically 20 to 40% too narrow, by our tests, and can be under half the real one."], "on_the_method": {"known_error": "On compounds with a large volume per atom in our tests, it missed measured formation enthalpies by 0.06 eV per atom and volumes by 1.7% on average. Its competing phases and elements may have used any of our builds. Put on one zero, their energies agreed within 0.13 meV per atom in nine of ten, but about one magnetic run in fifty ended in another state."}}, "run_times": {"relaxation_and_ground_state": ["The learned potential PET-MAD, first guess at the structure, which DFT may not use (16 atoms): 14 s on 4 vCPUs (AMD EPYC).", "r²SCAN+rVV10 single point, 3 runs (16 atoms): from 15 s (3×3×3 k-mesh, spin-polarised) to 24 s (128 k-points) on 4 vCPUs (Intel Xeon), summing to 60 s.", "r²SCAN+rVV10 relaxation (16 atoms, 4×4×4 k-mesh, 5 steps): 18 s on 16 vCPUs (Intel Xeon).", "r²SCAN+rVV10 single point with band energies (16 atoms, 4×4×4 k-mesh, bands at 60 k-points): 20 s on 16 vCPUs (Intel Xeon).", "r²SCAN+rVV10 single point with band energies (16 atoms, 4×4×4 k-mesh, bands at 3 k-points): 31 s on 4 vCPUs (Intel Xeon).", "Together these used 17 vCPU-minutes."]}}